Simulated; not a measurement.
{"formula": "SrGaAlSe4", "space_group": "P4/nbm", "property": "spin–orbit splittings at the band edges", "method": {"name": "r²SCAN with spin–orbit coupling", "program": "dft", "known_error": "In our tests on 11 semiconductors with no atom heavier than tellurium, r²SCAN's split-off energies were typically 5% under the measured ones (in Carrier and Wei, arXiv:cond-mat/0403409), while its gaps are usually too narrow, and its spin splittings have had only one test against measurement (Sakano et al., arXiv:1205.3005)."}, "notes": ["The bands, and so the gap, were made self-consistent with spin–orbit coupling, with no atom moved.", "The crystal has an inversion, which with time reversal keeps every level twofold, so no band's spins are split.", "Coordinates of k are in the reciprocal axes of the conventional cell.", "The remaining notes are on the crystal's structure and ground state.", "The gap in r²SCAN+rVV10 is typically 20 to 30% too narrow, by our tests."], "values": {"r²SCAN_gap_without_the_coupling_eV": 2.27, "r²SCAN_gap_with_the_coupling_eV": 2.23, "valence_top_at": "near k = (0.17, 0.17, 0)", "conduction_bottom_at": "Z", "valence_spin_splitting_meV": 0, "valence_spin_splitting_coefficient_α_eV_Å": 0, "conduction_spin_splitting_meV": 0, "conduction_spin_splitting_coefficient_α_eV_Å": 0}, "structure": {"origin_choice": 2, "cell": {"a": 7.733, "c": 6.201}, "sites": [["Sr", "2a", 0.25, 0.25, 0], ["Ga", "2d", 0.75, 0.25, 0.5], ["Al", "2c", 0.75, 0.25, 0], ["Se", "8m", 0.0814, 0.9186, 0.2468]], "relaxed_in": "r²SCAN+rVV10", "starting_structure": "a calculated one, made by putting other elements into a structure from the Materials Project or the Crystallography Open Database and relaxing it with the learned potential PET-OMat"}, "ground_state": {"method": "r²SCAN+rVV10", "program": "dft", "energy_above_hull_meV_per_atom": 8, "magnetic_order": "none"}, "notes_on_the_results": {"notes": ["Without the coupling, neither edge is a threefold level that lies clear of the other bands, so no split-off energy is given."]}, "run_times": {"this_property": ["r²SCAN single point, 2 runs (14 atoms): 10 s (36 k-points) and 15 s (96 k-points) on 4 vCPUs (AMD EPYC).", "r²SCAN single point with band energies, 3 runs (14 atoms, 36 k-points): from 11 s (bands at 13 k-points) to 20 s (bands at 37 k-points) on 4 vCPUs (AMD EPYC), summing to 44 s.", "r²SCAN+SOC single point with band energies (14 atoms, 36 k-points, with a search for the band edges over many further k-points): 18 s on 16 vCPUs (AMD EPYC).", "Together these used 9.4 vCPU-minutes."]}}